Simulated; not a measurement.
{"formula": "C11H5AuCl2F5N", "space_group": "P-1", "property": "Bader charges", "method": {"name": "r²SCAN+rVV10, with Bader's analysis of the density", "program": "our DFT code", "known_error": "In our tests on over 100 crystals, our DFT code's and VASP's mean charges of an element differed by 0.01 e in the median, and by about 0.3 e at most, in perchlorates, where our DFT code's match a calculation with all the electrons."}, "notes": ["Sites are numbered by element in the order of the structure's list, and are given only where an element's atoms differ by 0.05 e or more.", "A Bader charge is not an oxidation state: in a salt it's usually smaller, and in an alloy it also counts how the atoms share the space.", "Our own script averages the atoms' charges, and gives any maximum of the density on a bond between two like atoms of a non-metal or metalloid to those atoms.", "The values leave out spin–orbit coupling.", "The remaining notes are on the crystal's structure and ground state.", "In a crystal of molecules, the gap in r²SCAN+rVV10 was typically 35 to 45% narrower than by G₀W₀ in our tests."], "values": {"mean_charges_e": {"N": -1.29, "H": 0.11, "Au": 0.82, "C": 0.37, "Cl": -0.4, "F": -0.67}, "charges_of_unlike_sites_e": {"H1": 0.15, "H2": 0.09, "H3": 0.09, "H4": 0.09, "H5": 0.14, "C1": 0.0, "C2": 0.52, "C3": -0.03, "C4": 0.0, "C5": 0.61, "C6": 0.52, "C7": 0.61, "C8": 0.02, "C9": 0.61, "C10": 0.62, "C11": 0.62}, "mean_basin_volumes_Å3": {"N": 12.1, "H": 6.1, "Au": 18.8, "C": 9.9, "Cl": 27.7, "F": 15.4}}, "structure": {"cell": {"a": 7.505, "b": 7.643, "c": 12.829, "alpha": 82.63, "beta": 75.56, "gamma": 63.09}, "sites": [["N", "2i", 0.1756, 0.2272, 0.1379], ["H", "2i", 0.0053, 0.0833, 0.1257], ["H", "2i", 0.0091, 0.191, 0.4453], ["H", "2i", 0.1112, 0.9435, 0.677], ["H", "2i", 0.2411, 0.3489, 0.3622], ["H", "2i", 0.3382, 0.37, 0.1625], ["Au", "2i", 0.2637, 0.2515, 0.9679], ["C", "2i", 0.0114, 0.8732, 0.7085], ["C", "2i", 0.052, 0.1413, 0.1811], ["C", "2i", 0.0564, 0.2007, 0.3587], ["C", "2i", 0.1852, 0.2884, 0.3131], ["C", "2i", 0.2356, 0.2634, 0.7391], ["C", "2i", 0.2413, 0.3002, 0.2021], ["C", "2i", 0.2973, 0.2707, 0.6279], ["C", "2i", 0.3485, 0.273, 0.807], ["C", "2i", 0.4098, 0.6989, 0.3518], ["C", "2i", 0.4761, 0.2888, 0.5821], ["C", "2i", 0.4739, 0.7073, 0.2408], ["Cl", "2i", 0.238, 0.5577, 0.9834], ["Cl", "2i", 0.2944, 0.9444, 0.948], ["F", "2i", 0.0614, 0.2467, 0.7783], ["F", "2i", 0.1853, 0.2606, 0.5644], ["F", "2i", 0.2377, 0.6798, 0.3954], ["F", "2i", 0.3559, 0.6974, 0.1816], ["F", "2i", 0.4621, 0.7053, 0.5249]], "relaxed_in": "r²SCAN+rVV10", "starting_structure": "a measured one from the Crystallography Open Database"}, "ground_state": {"method": "r²SCAN+rVV10", "program": "our DFT code", "energy_above_hull_meV_per_atom": 318, "magnetic_order": "none"}, "notes_on_the_results": {"notes": ["The basins leave out 5% of the cell, where the density is under 0.001 electrons per bohr³."]}, "run_times": {"this_property": ["Our DFT code, r²SCAN+rVV10 single point with Bader charges (50 atoms, 75 k-points): 32 s on 16 vCPUs (AMD EPYC)."]}}